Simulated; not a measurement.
{"material": "amorphous As₃₆S₃₃Se₃₁", "nominal_atomic_percent": {"As": 36.0, "S": 33.0, "Se": 31.0}, "how_its_cells_were_made": "A learned potential (a NEP) cooled 6 melts of about 100 atoms (starting temperature 1200 K) at 0.7 K/ps, under 0.3 GPa, and another, PET-MAD, annealed them. VASP, in r²SCAN+rVV10 without spin, then relaxed each glass's atoms and volume at 0 K. The melts were cooled under a load, which was chosen to bring six trial glasses near their measured densities. So fast a quench leaves more disorder than a real glass has, and the composition may really crystallise or unmix.", "cell": "Number 4 of 6. One cell's values scatter about the glass's.", "atoms_in_the_cell": {"As": 36, "S": 33, "Se": 31}, "structure": {"method": "A learned potential's quench, last relaxed in r²SCAN+rVV10 by our DFT code.", "cubic_cell_side_angstrom": 14.028, "positions_angstrom": {"As": [[12.51, 10.8, 0.49], [7.11, 11.23, 2.68], [12.54, 0.03, 8.98], [1.73, 1.3, 6.17], [13.75, 10.16, 10.45], [13.17, 7.44, 4.69], [1.24, 11.92, 12.49], [11.43, 13.74, 2.25], [1.76, 5.35, 10.36], [5.47, 8.55, 0.75], [8.82, 6.87, 7.01], [13.26, 13.03, 5.1], [4.88, 13.6, 3.79], [4.58, 6.3, 12.18], [6.36, 9.57, 6.81], [1.71, 7.16, 1.69], [9.79, 0.58, 13.79], [8.33, 0.62, 10.86], [9.62, 13.3, 7.64], [3.68, 12.38, 6.64], [7.49, 1.36, 6.13], [6.6, 5.86, 2.72], [9.14, 4.33, 4.53], [4.05, 10.84, 9.49], [12.36, 4.63, 2.95], [12.67, 8.21, 7.78], [3.66, 12.18, 13.22], [9.68, 10.3, 12.19], [1.12, 10.52, 3.18], [4.85, 2.95, 3.4], [13.49, 5.56, 13.17], [7.05, 2.87, 8.98], [9.41, 9.72, 4.76], [1.73, 1.76, 9.86], [4.39, 1.55, 0.41], [8.71, 7.79, 10.18]], "S": [[11.91, 13.55, 11.16], [6.4, 5.05, 9.24], [6.76, 13.5, 5.15], [7.55, 9.19, 3.57], [4.72, 8.5, 12.63], [4.53, 6.64, 3.27], [9.37, 0.65, 1.95], [0.49, 8.55, 9.05], [10.71, 5.61, 1.58], [1.36, 6.41, 12.33], [11.15, 3.27, 4.3], [1.86, 2.85, 7.89], [5.1, 11.92, 11.58], [10.85, 3.49, 12.2], [1.62, 13.32, 7.13], [10.36, 4.36, 10.44], [13.18, 9.39, 5.87], [5.01, 11.35, 3.57], [0.55, 13.91, 3.42], [3.12, 10.32, 7.13], [2.99, 0.36, 13.13], [10.62, 1.17, 8.37], [8.63, 10.1, 6.86], [7.81, 2.53, 4.23], [9.05, 4.61, 6.79], [10.62, 11.94, 1.05], [4.67, 12.82, 8.63], [8.13, 8.65, 12.18], [5.77, 4.02, 1.64], [1.0, 9.65, 12.26], [13.66, 2.47, 10.59], [11.05, 13.19, 4.38], [1.18, 12.48, 2.03]], "Se": [[5.94, 0.12, 1.66], [6.12, 1.65, 10.79], [2.88, 2.18, 2.18], [6.15, 9.49, 9.19], [12.91, 2.81, 1.47], [10.37, 9.58, 9.96], [10.81, 6.56, 10.56], [13.43, 7.17, 0.98], [2.25, 9.51, 1.33], [4.36, 4.97, 4.71], [6.56, 7.18, 6.33], [13.36, 1.29, 5.9], [7.18, 6.86, 0.59], [11.72, 12.05, 7.94], [0.65, 3.77, 0.26], [1.48, 7.19, 4.09], [9.07, 4.23, 1.52], [7.78, 13.61, 12.97], [8.2, 12.68, 9.52], [6.7, 10.58, 0.41], [1.17, 12.13, 10.07], [13.4, 0.91, 12.13], [13.44, 6.17, 6.75], [8.98, 3.03, 13.33], [11.21, 9.0, 13.56], [3.62, 6.86, 10.05], [10.02, 7.38, 4.96], [6.88, 5.61, 11.32], [5.54, 2.37, 7.13], [12.79, 10.02, 2.78], [2.99, 3.4, 11.11]]}}, "density": {"method": "The volume that VASP's r²SCAN+rVV10 gave after the learned potential's quench.", "known_error": "It was about 4% under the measured density in 32 chalcogenide glasses and films.", "g_per_cm3": 3.73}, "thermal_conductivity": {"method": "Calculated by the harmonic theory of Allen and Feldman, in r²SCAN+rVV10 without spin, by our plane-wave PAW DFT code. That relaxed the cell's atoms again at its volume, to 0.003 eV/Å, and found its force constants by perturbation theory, at 300 eV and Γ. They were interpolated to 4×4×4 wavevectors, with the long-ranged forces of the Born charges. A mode's diffusivity sums its couplings to the others by the heat flux, and we gave that sum's delta function a Gaussian's standard deviation of 0.47 meV, which is four spacings of the lower half of the modes. The modes have Bose–Einstein statistics, and the structure is frozen at every temperature. Anharmonicity, the long free paths of sound waves, any electrons' heat and a film's interfaces are left out.", "known_error": "It usually reads low, and it failed its check on changes. For about 35 chalcogenide glasses and films at room temperature, it gave a median of about 0.75 of the measured value, and 0.6 to 1.15 for eight in ten. Most bulk selenides read about 0.7, as did Ge₂Sb₂Te₅, the best-measured film, while one laboratory's films and two Te-rich glasses mostly read high. It followed the changes among bulk Ge–Ga–Se glasses, but among like tellurides it did worse than assuming none. Other temperatures are unchecked, and many such glasses soften or crystallise below 600 K.", "at_300_k_w_per_m_k": 0.165, "along_x_y_and_z_at_300_k_w_per_m_k": [0.144, 0.163, 0.189], "by_temperature_w_per_m_k": {"100 K": 0.148, "150 K": 0.157, "200 K": 0.162, "250 K": 0.164, "300 K": 0.165, "400 K": 0.167, "500 K": 0.167, "600 K": 0.168}}, "dielectric_response": {"method": "Perturbation theory in r²SCAN+rVV10 by our DFT code, on one shifted k-point, with the ions' part from the harmonic modes at Γ. One soft mode can dominate that part in a cell.", "known_error": "These weren't checked against measurements, and defect levels in a quenched cell's gap can inflate them. In 99 chalcogenide cells the electronic constant was a median 6% above that of a method in VASP, and the static one 9%.", "electronic_dielectric_constant": 7.42, "static_dielectric_constant": 11.2, "mean_born_charges_e": {"As": 1.89, "S": -1.19, "Se": -0.93}}, "run_times": ["r²SCAN+rVV10 relaxation, perturbation theory with a field and Allen–Feldman sums in our DFT code (100 atoms): 750 s on 16 vCPUs (AMD EPYC)."]}